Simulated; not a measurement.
{"formula": "ZnV2O6", "space_group": "C2/m", "property": "infrared spectrum", "method": {"name": "r²SCAN, from the harmonic vibrations at Γ and the Born charges", "program": "dft", "known_error": "In our tests of r²SCAN on 200 measured infrared and Raman lines of 41 crystals, half of the frequencies were within 1.6% and nine in ten within 7%, soft ones worst, but no intensity was compared with a measurement."}, "notes": ["By symmetry, the optical modes are 8Ag + 4Bg, seen in Raman spectra alone; and 4Au + 8Bu, seen in infrared spectra alone.", "Only a few kinds of bond are examined in naming a mode's motion, so it may also stretch others.", "The lines are at their harmonic, transverse frequencies. Stability away from Γ wasn't calculated. Intensities are areas, averaged over directions and for a mole of the formula as it's written. A relative one has the largest as 100, and is null where symmetry forbids the line. Brackets give the direction of the field that is absorbed. Only the main shares of the kinetic energy are given.", "The remaining notes are on the crystal's structure and ground state.", "A measured crystal that otherwise matches it is reported with a distortion to a lower symmetry, which the calculated one lacks.", "In our tests on thirteen oxides of pentavalent V, the gap in r²SCAN was from 13% narrower than the measured one to 30% wider, and more often wider."], "values": {"infrared_active_lines": 12, "strongest_line_cm-1": 523, "its_intensity_km_per_mol": 4578, "total_intensity_km_per_mol": 11146, "highest_polar_longitudinal_frequency_cm-1": 987, "lines": [{"frequency_cm-1": 74, "symmetry": "Au (∥ b)", "relative_intensity": 2, "raman_active": false, "kinetic_energy": "Zn 75%, V 15%"}, {"frequency_cm-1": 130, "symmetry": "Bu (⊥ b)", "relative_intensity": 8, "raman_active": false, "kinetic_energy": "Zn 73%, O 20%"}, {"frequency_cm-1": 150, "symmetry": "Ag", "relative_intensity": null, "raman_active": true, "kinetic_energy": "V 54%, O 46%"}, {"frequency_cm-1": 173, "symmetry": "Bg", "relative_intensity": null, "raman_active": true, "kinetic_energy": "V 70%, O 30%"}, {"frequency_cm-1": 180, "symmetry": "Bu (⊥ b)", "relative_intensity": 5, "raman_active": false, "kinetic_energy": "O 51%, Zn 38%"}, {"frequency_cm-1": 216, "symmetry": "Ag", "relative_intensity": null, "raman_active": true, "kinetic_energy": "O 79%, V 21%"}, {"frequency_cm-1": 271, "symmetry": "Bg", "relative_intensity": null, "raman_active": true, "kinetic_energy": "O 100%"}, {"frequency_cm-1": 284, "symmetry": "Bu (⊥ b)", "relative_intensity": 1, "raman_active": false, "kinetic_energy": "O 80%"}, {"frequency_cm-1": 286, "symmetry": "Au (∥ b)", "relative_intensity": 20, "raman_active": false, "kinetic_energy": "O 70%, V 30%"}, {"frequency_cm-1": 293, "symmetry": "Ag", "relative_intensity": null, "raman_active": true, "kinetic_energy": "O 78%, V 22%"}, {"frequency_cm-1": 304, "symmetry": "Bg", "relative_intensity": null, "raman_active": true, "kinetic_energy": "O 74%, V 26%"}, {"frequency_cm-1": 314, "symmetry": "Au (∥ b)", "relative_intensity": 1, "raman_active": false, "kinetic_energy": "O 98%"}, {"frequency_cm-1": 348, "symmetry": "Ag", "relative_intensity": null, "raman_active": true, "kinetic_energy": "O 69%, V 31%"}, {"frequency_cm-1": 374, "symmetry": "Bu (⊥ b)", "relative_intensity": 3, "raman_active": false, "kinetic_energy": "O 65%, V 25%"}, {"frequency_cm-1": 395, "symmetry": "Bu (⊥ b)", "relative_intensity": 4, "raman_active": false, "kinetic_energy": "O 83%, Zn 16%"}, {"frequency_cm-1": 435, "symmetry": "Ag", "relative_intensity": null, "raman_active": true, "kinetic_energy": "O 84%, V 16%"}, {"frequency_cm-1": 523, "symmetry": "Au (∥ b)", "relative_intensity": 100, "raman_active": false, "kinetic_energy": "O 85%", "motion": "stretches V–O"}, {"frequency_cm-1": 523, "symmetry": "Ag", "relative_intensity": null, "raman_active": true, "kinetic_energy": "O 93%"}, {"frequency_cm-1": 535, "symmetry": "Bu (⊥ b)", "relative_intensity": 12, "raman_active": false, "kinetic_energy": "O 70%, V 28%"}, {"frequency_cm-1": 732, "symmetry": "Bg", "relative_intensity": null, "raman_active": true, "kinetic_energy": "O 96%", "motion": "stretches V–O"}, {"frequency_cm-1": 806, "symmetry": "Ag", "relative_intensity": null, "raman_active": true, "kinetic_energy": "O 68%, V 32%", "motion": "stretches V–O"}, {"frequency_cm-1": 824, "symmetry": "Bu (⊥ b)", "relative_intensity": 59, "raman_active": false, "kinetic_energy": "O 72%, V 28%", "motion": "stretches V–O"}, {"frequency_cm-1": 881, "symmetry": "Bu (⊥ b)", "relative_intensity": 28, "raman_active": false, "kinetic_energy": "O 86%", "motion": "stretches V–O"}, {"frequency_cm-1": 950, "symmetry": "Ag", "relative_intensity": null, "raman_active": true, "kinetic_energy": "O 83%, V 17%", "motion": "stretches V–O"}]}, "structure": {"cell": {"a": 9.264, "b": 3.478, "c": 6.633, "beta": 110.33}, "sites": [["Zn", "2a", 0, 0, 0], ["V", "4i", 0.1959, 0, 0.6607], ["O", "4i", 0.0379, 0, 0.7276], ["O", "4i", 0.3058, 0, 0.4324], ["O", "4i", 0.3458, 0, 0.8887]], "relaxed_in": "r²SCAN", "starting_structure": "a calculated one from the Alexandria database"}, "ground_state": {"method": "r²SCAN", "program": "dft", "energy_above_hull_meV_per_atom": 5, "magnetic_order": "none"}, "notes_on_the_results": {"notes": ["The Born charges, as means over directions and each element's atoms, are 2.78 for Zn, 5.05 for V and −2.15 for O. A line's dipole needn't follow from the mean Born charges, since their principal values run from 3.63 to 6.50 for V and from −5.45 to −0.75 for O."]}, "run_times": {"this_property": ["r²SCAN DFPT Γ-point phonons, permittivity and Born charges with their ground state (9 atoms, 144 k-points, further k-points of its own for the field's response): 22 s on 16 vCPUs (Intel Xeon)."]}}